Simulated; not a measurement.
{"formula": "PbCl3", "space_group": "Pmmn", "property": "Bader charges", "method": {"name": "r²SCAN+rVV10, with Bader's analysis of the density", "program": "our DFT code", "known_error": "In our tests on over 100 crystals, our DFT code's and VASP's mean charges of an element differed by 0.01 e in the median, and by about 0.3 e at most, in perchlorates, where our DFT code's match a calculation with all the electrons."}, "notes": ["Sites are numbered by element in the order of the structure's list, and are given only where an element's atoms differ by 0.05 e or more.", "A Bader charge is not an oxidation state: in a salt it's usually smaller, and in an alloy it also counts how the atoms share the space.", "Our own script averages the atoms' charges, and gives any maximum of the density on a bond between two like atoms of a non-metal or metalloid to those atoms.", "Electrons between the atoms, as in an electride, count as an atom's unless the density has a maximum there.", "The values leave out spin–orbit coupling."], "caution": "The crystal's structure or ground state is in some doubt; see the notes after the results.", "values": {"mean_charges_e": {"Pb": 1.37, "Cl": -0.46}, "charges_of_unlike_sites_e": {"Cl1": -0.68, "Cl2": -0.35}, "mean_basin_volumes_Å3": {"Pb": 22.7, "Cl": 28.2}}, "structure": {"origin_choice": 2, "cell": {"a": 4.38, "b": 5.304, "c": 9.266}, "sites": [["Pb", "2a", 0.25, 0.25, 0.1795], ["Cl", "2b", 0.25, 0.75, 0.039], ["Cl", "4e", 0.25, 0.0044, 0.6561]], "relaxed_in": "r²SCAN+rVV10", "starting_structure": "a calculated one from the Alexandria database"}, "ground_state": {"method": "r²SCAN+rVV10", "program": "our DFT code", "energy_above_hull_meV_per_atom": 108, "magnetic_order": "none"}, "notes_on_the_results": {"notes": ["The remaining notes are on the crystal's structure and ground state.", "In our runs, under 1% of the halogen-rich crystals that began from a measured structure were metals without moments. So the real crystal may distort, split its valences or take moments, and have a gap, though HSE06 seldom opened one in such a metal's own structure."]}, "run_times": {"this_property": ["Our DFT code, r²SCAN+rVV10 single point with Bader charges (8 atoms, 392 k-points): 29 s on 4 vCPUs (Intel Xeon)."]}}